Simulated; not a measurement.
{"material": "amorphous Ga₀.₉Lu₀.₁O₁.₅ on 4H-SiC", "family": "amorphous insulators on GaN and silicon carbide", "design": {"channel": "4H-SiC", "host": "Ga", "guest": "Lu", "share": 0.1, "nitrogen": 0}, "what": "one cell of amorphous Ga₀.₉Lu₀.₁O₁.₅", "formula": "Ga43Lu5O72", "method": "Quenched from the melt with the learned potential PET-MAD, which also gave the vibrations, and relaxed with its cell in r²SCAN (our DFT code). The gap with vibrations is from one snapshot, so its difference from the gap at rest is noisy. A gap is at Γ. It passes over one filled level for every 20 anions, and up to as many empty ones that are spread over fewer than ten atoms. The optical permittivity is from r²SCAN in VASP.", "check_against_measurements": {"summary": "Barriers for holes were compared with 18 photoemission values from three groups, mostly of simple oxides on GaN. A change of insulator within one group's values was 0.63 eV off, against 1.03 eV for predicting no change, but among the metal oxides alone it was hardly better than predicting no change. Barriers for electrons failed the same check (1.6 eV off, no better than no change), and oxynitrides, the interface's own dipole and the other properties are unchecked.", "properties": {"barrier for holes": {"bar": "missed, with an error in a change of 0.63 eV, where 0.5 was allowed and predicting no change gives 1.03", "least_change_taken_as_resolved": "0.65 eV"}}, "failed": {"barrier for electrons": "an error in a change of 1.63 eV, against a bar of 0.50 and 1.60 for predicting no change"}}, "known_limit": "Against 12 measured cases on GaN and SiC, ten of this method's conduction edges were within about 0.8 eV, as often high as low. MgO's was about 3 eV too low, and that of an oxide of Al and Ti 1.5 eV too high. So a change in the barrier for electrons between insulators was no better than predicting none.", "caveats": ["By our own rule, a cell is partly crystallised if its cations' strongest Bragg peak is over half a perfect crystal's. Glassy ones have 0.15 to 0.4 of it, and some lie between.", "The hybrid's gaps of these glasses can miss those of real films by about 2 eV either way. Silica's is 9.9 eV against a measured 8.9 (Afanas'ev and Stesmans, 2000), and MgO's barriers on GaN are 2.3 eV for holes and 0.1 for electrons, against a measured 1.2 and 2.8 (Supardan and colleagues, 2019)."], "quench_ps": 14.4, "partly_crystallised": false, "density_g_cm3": 5.487, "optical_permittivity_zz": 3.42, "gap_ev": {"r2scan": 2.796, "hse06": 3.958, "dielectric_dependent_pbe0": 5.119, "dielectric_dependent_pbe0_with_vibrations": 4.923}, "cations": {"Ga": {"anions_around": 4.419, "median_bond_angstrom": 1.874}, "Lu": {"anions_around": 6.2, "median_bond_angstrom": 2.233}}, "largest_force_left_ev_angstrom": 0.054, "structure_from_learned_potential": {"lattice_angstrom": [[11.556, 0.0, 0.0], [0.0, 11.556, 0.0], [0.0, 0.0, 11.556]], "sites_fractional": [["Ga", 0.2386, 0.0842, 0.4389], ["O", 0.8268, 0.4959, 0.797], ["Ga", 0.7158, 0.4304, 0.8978], ["O", 0.6896, 0.5754, 0.9592], ["O", 0.8132, 0.5364, 0.4385], ["O", 0.2144, 0.6947, 0.984], ["O", 0.4508, 0.4583, 0.4981], ["Ga", 0.8152, 0.6606, 0.0498], ["O", 0.3424, 0.3376, 0.7329], ["Ga", 0.3385, 0.825, 0.3417], ["O", 0.5533, 0.9255, 0.6808], ["Lu", 0.0456, 0.5256, 0.4348], ["O", 0.5611, 0.4502, 0.1119], ["O", 0.8215, 0.2181, 0.3688], ["Ga", 0.3011, 0.3945, 0.4453], ["O", 0.3385, 0.5634, 0.16], ["O", 0.3455, 0.0894, 0.3164], ["O", 0.4377, 0.5559, 0.8611], ["O", 0.8456, 0.0121, 0.0245], ["O", 0.186, 0.8318, 0.6776], ["O", 0.6302, 0.7011, 0.7803], ["O", 0.1239, 0.4496, 0.1078], ["O", 0.3606, 0.0474, 0.0521], ["O", 0.7463, 0.6558, 0.1943], ["O", 0.0342, 0.8803, 0.8765], ["Ga", 0.4666, 0.0437, 0.4203], ["Ga", 0.8806, 0.9184, 0.9025], ["O", 0.8968, 0.1894, 0.6096], ["Ga", 0.4553, 0.8995, 0.0517], ["Ga", 0.5545, 0.6507, 0.9096], ["Ga", 0.9691, 0.5038, 0.873], ["Lu", 0.2479, 0.6684, 0.6053], ["Ga", 0.5655, 0.3384, 0.4799], ["O", 0.753, 0.973, 0.2843], ["O", 0.4014, 0.7421, 0.6709], ["O", 0.9056, 0.5258, 0.0201], ["Ga", 0.7625, 0.6605, 0.5209], ["Ga", 0.4815, 0.6063, 0.4434], ["O", 0.8477, 0.9351, 0.7471], ["O", 0.0825, 0.6946, 0.5113], ["O", 0.5992, 0.6677, 0.5396], ["Ga", 0.5969, 0.2081, 0.0182], ["Ga", 0.9756, 0.4726, 0.1537], ["O", 0.574, 0.1584, 0.3995], ["Ga", 0.0881, 0.8454, 0.4481], ["O", 0.1819, 0.4416, 0.3435], ["O", 0.8412, 0.416, 0.2231], ["O", 0.2971, 0.4218, 0.9526], ["Ga", 0.207, 0.411, 0.6978], ["O", 0.7249, 0.1686, 0.1447], ["Ga", 0.8374, 0.3054, 0.5066], ["O", 0.9834, 0.362, 0.4945], ["O", 0.3637, 0.0449, 0.5484], ["O", 0.9736, 0.9081, 0.5416], ["Ga", 0.8116, 0.0622, 0.6595], ["Ga", 0.0617, 0.7442, 0.9504], ["Ga", 0.7861, 0.6611, 0.7966], ["Ga", 0.7141, 0.0092, 0.1178], ["Ga", 0.4987, 0.5884, 0.1501], ["Ga", 0.3387, 0.1368, 0.9186], ["O", 0.227, 0.9123, 0.4176], ["O", 0.5087, 0.211, 0.1564], ["Ga", 0.0174, 0.7364, 0.2306], ["Ga", 0.1741, 0.3322, 0.0068], ["Ga", 0.3574, 0.1567, 0.1731], ["O", 0.7013, 0.3408, 0.5742], ["O", 0.9795, 0.8562, 0.3261], ["O", 0.4631, 0.2432, 0.9271], ["O", 0.4893, 0.891, 0.3801], ["O", 0.3665, 0.8271, 0.1771], ["O", 0.6231, 0.0582, 0.9643], ["O", 0.0874, 0.1105, 0.4509], ["O", 0.6803, 0.1208, 0.7413], ["O", 0.3544, 0.0947, 0.7669], ["O", 0.0632, 0.3789, 0.8805], ["O", 0.6342, 0.3942, 0.3412], ["O", 0.4994, 0.7101, 0.0438], ["O", 0.209, 0.5587, 0.7619], ["Lu", 0.9998, 0.8099, 0.6938], ["Ga", 0.8394, 0.258, 0.2149], ["O", 0.8077, 0.7667, 0.9232], ["Ga", 0.63, 0.2654, 0.7029], ["Ga", 0.5545, 0.767, 0.6582], ["Ga", 0.8617, 0.1781, 0.9906], ["O", 0.5094, 0.2431, 0.6012], ["O", 0.1204, 0.2696, 0.6841], ["Lu", 0.635, 0.8048, 0.2857], ["Ga", 0.0485, 0.2225, 0.5483], ["O", 0.1864, 0.1931, 0.9223], ["O", 0.2543, 0.2722, 0.1381], ["O", 0.5505, 0.6317, 0.3], ["O", 0.5934, 0.387, 0.8001], ["O", 0.7608, 0.7813, 0.4188], ["O", 0.2772, 0.2474, 0.5082], ["O", 0.9309, 0.1482, 0.8521], ["O", 0.3866, 0.3671, 0.3008], ["O", 0.7649, 0.0138, 0.5097], ["Ga", 0.7426, 0.522, 0.2946], ["Ga", 0.0607, 0.2236, 0.8237], ["O", 0.3465, 0.6897, 0.4343], ["O", 0.7327, 0.2855, 0.9595], ["Ga", 0.7176, 0.0972, 0.3813], ["O", 0.2061, 0.4818, 0.5545], ["Ga", 0.8577, 0.9058, 0.4262], ["O", 0.9507, 0.2494, 0.1024], ["Ga", 0.269, 0.7048, 0.1369], ["Ga", 0.5269, 0.351, 0.229], ["Ga", 0.2817, 0.5717, 0.9014], ["Ga", 0.4338, 0.3879, 0.8572], ["O", 0.0047, 0.6526, 0.8312], ["O", 0.9868, 0.5852, 0.2692], ["O", 0.4555, 0.9042, 0.8888], ["O", 0.843, 0.6965, 0.652], ["O", 0.595, 0.9066, 0.1337], ["Ga", 0.5796, 0.9998, 0.8212], ["Lu", 0.3487, 0.9157, 0.7082], ["O", 0.1738, 0.741, 0.2542], ["Ga", 0.2595, 0.4243, 0.207], ["Ga", 0.3615, 0.1993, 0.6398], ["O", 0.9684, 0.7442, 0.081]]}, "structure_after_r2scan": {"lattice_angstrom": [[11.801, 0.066, -0.056], [0.066, 11.008, 0.022], [-0.056, 0.022, 11.708]], "sites_fractional": [["Ga", 0.2422, 0.0879, 0.4479], ["O", 0.8176, 0.5043, 0.803], ["Ga", 0.7053, 0.4487, 0.9041], ["O", 0.6736, 0.595, 0.9697], ["O", 0.7992, 0.5164, 0.4355], ["O", 0.2083, 0.7018, 0.9889], ["O", 0.455, 0.451, 0.4951], ["Ga", 0.8078, 0.6695, 0.0457], ["O", 0.345, 0.3314, 0.7366], ["Ga", 0.3443, 0.8264, 0.3443], ["O", 0.5561, 0.9289, 0.6818], ["Lu", 0.0633, 0.5245, 0.4221], ["O", 0.5588, 0.4288, 0.1137], ["O", 0.8199, 0.2264, 0.3738], ["Ga", 0.3103, 0.3876, 0.4402], ["O", 0.3371, 0.5549, 0.1635], ["O", 0.347, 0.0839, 0.3246], ["O", 0.43, 0.5766, 0.863], ["O", 0.8354, 0.0217, 0.023], ["O", 0.194, 0.8319, 0.6857], ["O", 0.6299, 0.6953, 0.7722], ["O", 0.1192, 0.442, 0.1089], ["O", 0.3622, 0.0322, 0.0477], ["O", 0.7496, 0.6717, 0.1927], ["O", 0.0369, 0.892, 0.8764], ["Ga", 0.4672, 0.0405, 0.4304], ["Ga", 0.8881, 0.9421, 0.8948], ["O", 0.8883, 0.2014, 0.6092], ["Ga", 0.4559, 0.8839, 0.0574], ["Ga", 0.5419, 0.689, 0.9055], ["Ga", 0.96, 0.5045, 0.8737], ["Lu", 0.2537, 0.6684, 0.5954], ["Ga", 0.5696, 0.3291, 0.4832], ["O", 0.7504, 0.9768, 0.2835], ["O", 0.4097, 0.74, 0.6527], ["O", 0.8979, 0.5268, 0.0172], ["Ga", 0.7661, 0.6508, 0.5223], ["Ga", 0.4893, 0.6019, 0.438], ["O", 0.8609, 0.9384, 0.7391], ["O", 0.0901, 0.6955, 0.5088], ["O", 0.6056, 0.665, 0.5314], ["Ga", 0.5924, 0.2217, 0.0239], ["Ga", 0.965, 0.4529, 0.1446], ["O", 0.5728, 0.1587, 0.4075], ["Ga", 0.0886, 0.8488, 0.4374], ["O", 0.1866, 0.4209, 0.3408], ["O", 0.816, 0.4255, 0.2077], ["O", 0.2896, 0.4301, 0.944], ["Ga", 0.2121, 0.4045, 0.6893], ["O", 0.7139, 0.1776, 0.146], ["Ga", 0.8307, 0.3449, 0.4961], ["O", 0.983, 0.375, 0.4982], ["O", 0.3684, 0.0347, 0.5597], ["O", 0.98, 0.9109, 0.5371], ["Ga", 0.8084, 0.0666, 0.6548], ["Ga", 0.0566, 0.7507, 0.9545], ["Ga", 0.784, 0.6767, 0.7906], ["Ga", 0.7049, 0.0129, 0.1113], ["Ga", 0.4937, 0.574, 0.1464], ["Ga", 0.3481, 0.142, 0.9255], ["O", 0.2298, 0.9099, 0.4207], ["O", 0.5062, 0.1876, 0.1615], ["Ga", 0.0081, 0.7287, 0.2262], ["Ga", 0.1758, 0.334, 0.0], ["Ga", 0.3578, 0.1394, 0.1756], ["O", 0.6996, 0.3521, 0.5781], ["O", 0.9774, 0.8569, 0.3224], ["O", 0.458, 0.2611, 0.9432], ["O", 0.4933, 0.8842, 0.3842], ["O", 0.3564, 0.8273, 0.1851], ["O", 0.6098, 0.0634, 0.9635], ["O", 0.0937, 0.117, 0.4548], ["O", 0.6884, 0.1251, 0.7471], ["O", 0.4053, 0.0869, 0.786], ["O", 0.0531, 0.3726, 0.8867], ["O", 0.6308, 0.383, 0.3429], ["O", 0.4898, 0.7073, 0.0547], ["O", 0.2113, 0.5604, 0.7507], ["Lu", 0.0091, 0.8112, 0.6933], ["Ga", 0.8236, 0.2632, 0.2203], ["O", 0.8109, 0.779, 0.9158], ["Ga", 0.6387, 0.278, 0.7086], ["Ga", 0.5607, 0.7662, 0.6491], ["Ga", 0.8586, 0.1924, 0.9925], ["O", 0.522, 0.2374, 0.6107], ["O", 0.1174, 0.2648, 0.6831], ["Lu", 0.643, 0.8064, 0.2875], ["Ga", 0.0324, 0.2226, 0.5513], ["O", 0.1956, 0.1877, 0.9114], ["O", 0.2583, 0.2593, 0.127], ["O", 0.5626, 0.6164, 0.2954], ["O", 0.5882, 0.3987, 0.8047], ["O", 0.7717, 0.7714, 0.4164], ["O", 0.2945, 0.2408, 0.5158], ["O", 0.9376, 0.141, 0.8659], ["O", 0.3858, 0.3538, 0.2981], ["O", 0.764, 0.0098, 0.5098], ["Ga", 0.7243, 0.527, 0.2887], ["Ga", 0.0635, 0.2167, 0.8231], ["O", 0.3518, 0.679, 0.4243], ["O", 0.7299, 0.293, 0.9573], ["Ga", 0.7173, 0.1005, 0.3851], ["O", 0.2165, 0.477, 0.5471], ["Ga", 0.8626, 0.9028, 0.428], ["O", 0.9396, 0.2649, 0.1121], ["Ga", 0.2607, 0.7005, 0.143], ["Ga", 0.5261, 0.331, 0.2375], ["Ga", 0.274, 0.5863, 0.8924], ["Ga", 0.4314, 0.402, 0.8571], ["O", 0.011, 0.6538, 0.8325], ["O", 0.9813, 0.5689, 0.2644], ["O", 0.4757, 0.8629, 0.8926], ["O", 0.8471, 0.696, 0.648], ["O", 0.5927, 0.9054, 0.1367], ["Ga", 0.5726, 0.0125, 0.8177], ["Lu", 0.3554, 0.9079, 0.7145], ["O", 0.161, 0.7272, 0.2551], ["Ga", 0.2569, 0.4115, 0.204], ["Ga", 0.3806, 0.1929, 0.6467], ["O", 0.9622, 0.7512, 0.0792]]}, "run_times": ["r²SCAN and HSE06 on the channel's crystal in our DFT code (8 atoms): 8 s on 16 vCPUs (Intel Xeon).", "melt, quench and vibrations of the glass with PET-MAD, 6 runs (120 atoms): 2,137 to 2,236 s each on 4 vCPUs (AMD EPYC).", "r²SCAN relaxation of the glass in our DFT code, 6 runs (120 atoms): 237 to 424 s each on 16 vCPUs (AMD EPYC, Intel Xeon).", "levels of the glass in our DFT code, once with HSE06 and twice with dielectric-dependent PBE0, 6 runs (120 atoms): 476 to 861 s each on 16 vCPUs (AMD EPYC, Intel Xeon).", "melt and quench of the insulator on the channel with PET-MAD, 10 runs (290 atoms): 1,416 to 2,298 s each on 16 vCPUs (AMD EPYC).", "r²SCAN relaxation of the stack in our DFT code, 10 runs (386 atoms): 205 to 427 s each on 16 vCPUs (Intel Xeon)."]}